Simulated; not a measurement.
{"formula": "Cs3PaTe4", "space_group": "Cmmm", "property": "band gap", "method": {"name": "HSE06, without phonons or spin–orbit coupling, but for the values that name the coupling", "program": "dft", "known_error": "In our three tests on gaps that end in an empty f level, HSE06 without spin–orbit coupling lay 0 to 1.1 eV above the measured optical gap."}, "notes": ["The change that spin–orbit coupling makes to the gap is from HSE06 made self-consistent with it.", "Coordinates of k are in the reciprocal axes of the conventional cell.", "The remaining notes are on the crystal's structure and ground state.", "Few compounds of Pa have been made, so a missing competing phase is likelier than usual.", "The ground state's two gaps alone don't show whether spin–orbit coupling has inverted the bands."], "caution": "The crystal's structure or ground state is in some doubt; see the notes after the results.", "structure": {"cell": {"a": 10.778, "b": 14.625, "c": 4.716}, "sites": [["Cs", "2a", 0, 0, 0], ["Cs", "4f", 0.25, 0.25, 0.5], ["Pa", "2b", 0.5, 0, 0], ["Te", "4h", 0.3108, 0, 0.5], ["Te", "4i", 0, 0.3008, 0]], "relaxed_in": "r²SCAN+rVV10", "starting_structure": "a calculated one from the Alexandria database"}, "values": {"band_gap_eV": 1.5, "gap_type": "indirect", "valence_top_at": "zone-boundary point k = (0, 1, 0)", "conduction_bottom_at": "zone-boundary point k = (0.5, 0.5, 0.5)", "least_direct_gap_eV": 1.67, "least_direct_gap_at": "zone-boundary point k = (0, 0, 0.5)", "band_gap_with_spin_orbit_eV": 1.29, "least_direct_gap_with_spin_orbit_eV": 1.49}, "ground_state": {"method": "r²SCAN+rVV10", "program": "dft", "energy_above_hull_meV_per_atom": 49, "band_gap_eV": 0.8, "band_gap_with_spin_orbit_eV": 0.54, "magnetic_order": "none"}, "notes_on_the_results": {"notes": ["The remaining notes are on the crystal's structure and ground state.", "Another structure of this formula, one built by analogy with a form of Na₃PaTe₄, in space group P2/c, lies 46 meV per atom below the crystal."]}, "run_times": {"this_property": ["HSE06 single point with band energies, 3 runs (8 atoms): from 89 s (45 k-points, bands at 7 k-points) to 2.7 min (54 k-points, bands at 6 k-points) on 16 vCPUs, summing to 6.0 min.", "HSE06+SOC single point with band energies (8 atoms, 45 k-points, bands at 3 k-points): 9.6 min on 32 vCPUs (Intel Xeon).", "Together these used 6.7 vCPU-hours."]}}